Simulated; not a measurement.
{"formula": "Ba4SrGa5Sn", "space_group": "P-6m2", "property": "surface energy and work function", "of": {"face": "(1 0 -1 0)", "terminations": ["half a plane of Ba, with 2 Ga at 0.78 Å beneath it as cut", "half a plane of Ba, with Ga at 1.57 Å beneath it as cut"]}, "method": {"name": "r²SCAN on a slab", "program": "dft", "known_error": "In our r²SCAN tests, work functions were 0.2 eV too low on average and up to 0.7 (37 faces of 16 crystals), and five elements' mean surface energies within 21% of measurement; compounds' are untested."}, "notes": ["The surface stress is rough: in our test on one face of a metal, it went from 0.8 to 1.9 N/m with the mesh and the thickness.", "The cut leaves half of one plane on each side, and a face that ends in a whole plane can have very different values.", "The cut breaks 18.5 Ba–Ga (3.44 to 3.69 Å), 6.2 Ba–Ba (3.70 to 4.43 Å), 4.6 Ba–Sn (4.09 Å), 4.6 Ba–Sr (4.09 Å), 3.1 Ga–Ga (2.71 Å) and 1.5 Sr–Sn (3.44 Å) bonds per nm², for the two new faces together.", "The slab's two sides differ, so its energy and stress are their means, and any pair of numbers is in the order of the terminations.", "The slab is bare and stoichiometric. A learned potential (PET-OMat) chose its cut and starting positions, from which r²SCAN relaxed it, with its middle held. A reconstruction may have been missed, and no other thickness was tried.", "The values leave out spin–orbit coupling."], "values": {"mean_surface_energy_J_per_m2": 0.69, "work_function_eV": [2.11, 2.1], "mean_tensile_surface_stress_averaged_over_directions_N_per_m": 0.5, "outer_atoms_move_out_from_slab_middle_A": [{"Ba": -0.12}, {"Ba": -0.39}]}, "structure": {"cell": {"a": 5.958, "c": 10.861}, "sites": [["Ba", "2g", 0, 0, 0.3302], ["Ba", "2h", "1/3", "2/3", 0.204], ["Sr", "1e", "2/3", "1/3", 0], ["Ga", "2i", "2/3", "1/3", 0.3269], ["Ga", "3k", 0.485, 0.515, 0.5], ["Sn", "1a", 0, 0, 0]], "relaxed_in": "r²SCAN", "starting_structure": "a calculated one from the Open Quantum Materials Database", "slab": {"atoms": 22, "thickness_A": 10.3, "surface_cell": {"a": 5.96, "b": 10.86, "gamma": 90.0}}}, "ground_state": {"method": "r²SCAN", "program": "dft", "energy_above_hull_meV_per_atom": 12, "magnetic_order": "none"}, "notes_on_the_results": {"notes": ["Another cut of this face gives 0.66 J/m², as the mean of its two sides."]}, "run_times": {"this_property": ["The learned potential PET-OMat, first guess at the structure, which DFT may not use (11 atoms): 7 s on 4 vCPUs (AMD EPYC).", "The learned potential PET-OMat, screening and relaxations of candidate slabs, 3 runs (at most 112 atoms): from 61 s (1 face) to 3.9 min (12 faces) on 16 vCPUs, summing to 6.6 min.", "r²SCAN relaxation in a fixed cell, 6 runs (cell with vacuum): from 18 s (11 atoms, 49 k-points, 4 steps) to 3.2 min (33 atoms, 21 k-points, 6 steps) on 16 vCPUs, summing to 7.3 min.", "r²SCAN single point, 2 runs (11 atoms): 54 s (100 k-points, cell with vacuum) and 70 s (600 k-points) on 4 vCPUs (Intel Xeon).", "r²SCAN single point, 8 runs: from 56 s (22 atoms, 50 k-points, cell with vacuum) to 3.2 min (33 atoms, 50 k-points, cell with vacuum) on 16 vCPUs, summing to 14 min.", "Together these used 7.6 vCPU-hours.", "These runs were for 6 cuts of its faces together."]}}